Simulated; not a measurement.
{"formula": "TlCuHgS2", "space_group": "P2/c", "property": "refractive index and optical absorption", "method": {"name": "r²SCAN+rVV10 by independent particles, moved to HSE06's gap, without excitons, local fields, phonons or spin–orbit coupling", "program": "dft", "known_error": "In our tests on 54 crystals with direct gaps over 1.2 eV, it missed the refractive index measured below the gap by 3% on average, while Abbe numbers were about a quarter too high, and absorption near the edge was often only half the measured."}, "notes": ["If p, d or f levels of Tl and Hg form a band edge, spin–orbit coupling mixes them, which can brighten a weak or forbidden transition, though not one that parity forbids, and can shrink the spread between polarisations.", "The onsets share the error of HSE06's gap. In our tests on 80 compounds of Cu or Ag, HSE06 missed the measured gap by 0.35 eV on average, and was usually too narrow.", "Coordinates of k are in the reciprocal axes of the conventional cell.", "The remaining notes are on the crystal's structure and ground state.", "r²SCAN+rVV10 puts Cu's and Ag's filled d levels too high, so such a compound's gap is typically 0.6 to 1.1 eV too narrow, and can close."], "caution": "Some of these results are doubtful; see the notes after them.", "structure": {"cell": {"a": 6.714, "b": 5.146, "c": 7.234, "beta": 105.6}, "sites": [["Tl", "2e", 0, 0.3102, 0.25], ["Cu", "2b", 0.5, 0.5, 0], ["Hg", "2f", 0.5, 0.9244, 0.25], ["S", "4g", 0.263, 0.2136, 0.9609]], "relaxed_in": "r²SCAN+rVV10", "starting_structure": "a calculated one from the Alexandria database"}, "values": {"refractive_index_at_long_wavelengths": 2.96, "electronic_permittivity": 8.78, "refractive_index_at_589_nm": 3.86, "refractive_index_at_589_nm_by_polarisation": {"along b": 3.16, "at 51° from c": 3.23, "at 36° from a": 4.94}, "birefringence_at_long_wavelengths": 0.598, "birefringence_at_589_nm": 1.784, "abbe_number": null, "onset_of_direct_absorption_at_1_per_μm_eV": 1.71, "onset_above_band_gap_eV": 0.77, "onset_of_direct_absorption_at_10_per_μm_eV": 2.21, "direct_absorption_at_589_nm_per_μm": 3.2, "efficiency_of_an_ideal_solar_cell_0.5_μm_thick_by_direct_absorption_percent": 12.1}, "ground_state": {"method": "r²SCAN+rVV10", "program": "dft", "energy_above_hull_meV_per_atom": 71, "magnetic_order": "none"}, "notes_on_the_results": {"notes": ["Every transition is moved up by 0.49 eV, which makes the least direct gap 1.64 eV, as in HSE06. The band gap in HSE06 is 0.93 eV, and without phonons nothing is absorbed between the two.", "The transition across r²SCAN+rVV10's least direct gap, at a point near k = (0.14, 0.44, −0.19), is weak: its Kane energy 2|p|²/m is 0.16 eV, as a mean over polarisations. The first transition at that point whose mean Kane energy is 1 eV or more lies 0.56 eV higher.", "Some polarisation reaches 1 per μm at 1.64 eV, and at 2.12 eV all of them do, a spread of 0.47 eV. The first polarisation lies along b and the last at 43° from c, 90° apart.", "Up to 9 eV, the mean ε₂, smoothed by 0.1 eV, has peaks of 8.1 at 2.5 eV and 9.7 at 4.6 eV.", "Light of 589 nm lies above the direct gap, so the index there is the real part of a complex one, which we haven't tested and which can change fast with the wavelength. The mean index doesn't rise from 656 nm to 486, where it is 3.49 and 3.44, so it has no Abbe number.", "Sunlight (AM1.5G) offers 51.7 mA/cm² above the band gap of 0.93 eV, of which a film 500 nm thick on a mirror, with no reflection at its front, absorbs 21.1 by direct transitions. With only the radiative loss of a perfect absorber with that gap, a film's efficiency would be 12.1%. With so indirect a gap a real film also absorbs with a phonon's help, as silicon does, and could be far more efficient.", "Spin–orbit coupling, which is left out, narrows the least direct gap by 0.07 eV, and may move the onsets by as much."]}, "run_times": {"this_property": ["HSE06 single point with band energies (10 atoms, 64 k-points, bands at 4 k-points): 19 s on 16 vCPUs (Intel Xeon).", "HSE06 single point (10 atoms, 64 k-points): 24 s on 16 vCPUs (Intel Xeon).", "r²SCAN+rVV10 single point with independent-particle optics (10 atoms, 150 k-points, 75-point k-mesh for the optics, 109 bands, k·p interpolation between the k-points): 56 s on 4 vCPUs (Intel Xeon).", "r²SCAN+rVV10 single point with independent-particle optics (10 atoms, 150 k-points, 1 k-point for the optics, 16 empty bands): 39 s on 4 vCPUs (Intel Xeon).", "Together these used 18 vCPU-minutes."]}}